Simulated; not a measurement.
{"formula": "Na2MnTiF8", "space_group": "Cmmm", "property": "magnetic ground state among collinear orders", "method": {"name": "r²SCAN+U (U = 1.7 eV on Mn and 1.4 eV on Ti)", "program": "dft", "known_error": "On oxides and halides with a U in our tests, it told rightly whether a magnet has a net moment or is an antiferromagnet in 158 of 184, missed measured ordered moments by 0.3 μB on average, and gave an order to 10 of 11 that really have none. Its competing phases and elements may have used any of our builds. Put on one zero, their energies agreed within 0.13 meV per atom in nine of ten, but about one magnetic run in fifty ended in another state."}, "notes": ["The moments are spins alone, and a site's is that within a sphere whose radius is about 0.4 of its atom's shortest bond.", "A label such as F1 counts that element's sites, in the structure's order.", "In our tests on five chlorides and bromides, the gap in r²SCAN with a U was up to 1.5 eV too narrow. We have tested no fluoride, whose gap may be several eV too narrow."], "caution": "Some of these results are doubtful; see the notes after them.", "structure": {"cell": {"a": 6.836, "b": 7.137, "c": 6.644}, "sites": [["Na", "4k", 0, 0, 0.2464], ["Mn", "2b", 0.5, 0, 0], ["Ti", "2c", 0.5, 0, 0.5], ["F", "4g", 0.2164, 0, 0], ["F", "4h", 0.2277, 0, 0.5], ["F", "8n", 0, 0.3216, 0.2896]], "relaxed_in": "r²SCAN+U (U = 1.7 eV on Mn and 1.4 eV on Ti)", "starting_structure": "a calculated one from the Alexandria database"}, "values": {"magnetic_order": "ferromagnetic", "kind_of_order_is_decided_in_this_method": false, "net_moment_μB_per_formula_unit": 5.0, "magnetisation_T": 0.36, "site_moments_μB": {"Mn": 4.03, "F1": 0.03}, "list_of_orders": [{"order": "spins opposed in all of the Mn–Mn pairs at 4.94 Å and all at 6.64 Å", "energy_meV_per_magnetic_atom": -0.1}, {"order": "spins opposed in none of the Mn–Mn pairs at 4.94 Å and all at 6.64 Å", "energy_meV_per_magnetic_atom": -0.1}, {"order": "spins opposed in all of the Mn–Mn pairs at 4.94 Å and none at 6.64 Å", "energy_meV_per_magnetic_atom": 0.0}, {"order": "parallel spins", "energy_meV_per_magnetic_atom": 0}]}, "ground_state": {"method": "r²SCAN+U", "program": "dft", "energy_above_hull_meV_per_atom": 54}, "notes_on_the_results": {"notes": ["By their coarse meshes of k-points, the list's energies can be several meV off.", "The lowest orders that were compared lie within 1 meV per magnetic atom of each other, so in this method the crystal would order only below about 10 K, if at all, unless other pairs of spins couple more strongly.", "The magnetic order is undecided, since the lowest states are too close to rank with confidence. One of them has opposed spins and no net moment, and the values are for another.", "No state is clearly lower than this one, of those found from six collinear starts. The list's distances and energies, per Mn, are from rougher runs with fewer k-points, on the structure relaxed from parallel spins. With the full k-points, and relaxed only where that promised a gain, the best other state lies 0.1 meV per Mn lower. That is so slight that parallel spins are shown by convention. The gap depends on the order: in r²SCAN+U and on the same k-points, another state, with opposed spins and no net moment, has a gap that is 0.18 eV wider. In the rougher runs, an opposed order at 0.0 meV per Mn has a gap in r²SCAN+U that is 0.24 eV wider than parallel spins'. The list leaves out further states, from 0.0 up."]}}